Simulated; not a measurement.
{"formula": "YRh3Si2", "space_group": "P6/mmm", "property": "orbital make-up of the electronic states", "method": {"name": "r²SCAN, with Löwdin's projections of the states", "program": "our DFT code", "known_error": "In our tests on 61 crystals, our DFT code and VASP agreed within 0.05 eV on a centre and 1 point on a share nine times in ten, but another choice of orbitals often changes a share by 10 to 60% of itself, and typically moves a centre by 0.1 eV, or by 0.3 for an early metal's d and 0.7 for a metal's p."}, "notes": ["Our DFT code projects the states on free atoms' orbitals, made orthogonal by Löwdin's method, and our own script averages over energy, so counts and shares are approximate.", "A shell's centre is the mean energy of the middle 80% of its filled states, over all its element's atoms, and its marks are the means around their 10% and 90% points. Its count includes its share of the bonds, so a formally empty shell has one too.", "Energies are from the Fermi level, and states are counted down to −12 eV, or −17 for Y 4d and Si 3p. A shell may have gaps between its marks, so its centre is a mean and needn't be a level. Weight in a distant band can pull a mark far out, and the centre too.", "Densities of states are of both spins, and are converged to about 5%, except beside narrow peaks and in dips. Those at the Fermi level are averaged over about 0.1 eV, so beside a steep edge they take in its tail.", "The rest of the states lies in shells that aren't named, such as most elements' outer s, or in no orbital, as between the atoms. Most metals' empty p shells aren't projected on, so their neighbours' counts and shares take in part of that weight.", "The d shell of Y is wide enough to take in part of the neighbours' states, so its weight in the filled states and at the Fermi level can be too high.", "The remaining notes are on the crystal's structure and ground state.", "A real form can lie above another if it is made at high pressure or temperature. DFT can also misrank two forms, as r²SCAN puts rutile above anatase, and hcp Co above bcc."], "caution": "The crystal's structure or ground state is in some doubt; see the notes after the results.", "values": {"filled_shells": {"Y 4d": {"electrons_per_atom": 1.9, "centre_eV": -2.83, "lower_mark_eV": -7.2, "upper_mark_eV": -0.6}, "Rh 4d": {"electrons_per_atom": 8.4, "centre_eV": -3.21, "lower_mark_eV": -5.8, "upper_mark_eV": -1.3}, "Si 3p": {"electrons_per_atom": 2.7, "centre_eV": -4.39, "lower_mark_eV": -6.7, "upper_mark_eV": -1.2}}, "states_at_the_fermi_level_per_eV_per_atom": 0.25, "mean_states_per_eV_per_atom_in_ranges_from_the_fermi_level": {"−1.5 to 0 eV": 0.52, "−0.3 to 0 eV": 0.28, "0 to 0.3 eV": 0.25, "0 to 1.5 eV": 0.54}, "shares_at_the_fermi_level_percent": {"Rh 4d": 40, "Si 3p": 27, "Y 4d": 18, "the rest": 15}, "states_at_the_fermi_level_per_eV_per_atom_of_its_element": {"Y 4d": 0.27, "Rh 4d": 0.2, "Si 3p": 0.2}}, "structure": {"cell": {"a": 5.495, "c": 3.638}, "sites": [["Y", "1a", 0, 0, 0], ["Rh", "3g", 0.5, 0, 0.5], ["Si", "2c", "1/3", "2/3", 0]], "relaxed_in": "r²SCAN", "starting_structure": "a calculated one from the Materials Project"}, "ground_state": {"method": "r²SCAN", "program": "our DFT code", "energy_above_hull_meV_per_atom": 48, "magnetic_order": "none"}, "notes_on_the_results": {"notes": ["Within 1.5 eV of the Fermi level the density of states, per eV and atom and averaged over about 0.1 eV, is highest (1.10) at the lower end of that range. Within 1.5 eV of the Fermi level it is lowest (0.23) at +0.05 eV.", "The remaining notes are on the crystal's structure and ground state.", "The crystal lies 48 meV per atom above another structure of this formula, one from the Materials Project in space group Imma."]}, "run_times": {"this_property": ["Our DFT code, r²SCAN single point with density of states (6 atoms, 640 k-points, 3,528-point k-mesh for the density of states): 23 s on 4 vCPUs (AMD EPYC)."]}}